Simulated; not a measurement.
{"material": "amorphous SiO₂/largely crystalline HfO₂ with an oxide layer of 75% Ti and 25% Yb", "family": "dipole layers between amorphous silica and largely crystalline hafnia", "design": {"dopant": "Ti", "codopant": "Yb", "share": 25}, "added_cations_1e14_per_cm2": {"Ti": 5.44, "Yb": 1.81}, "method": "Learned potentials made this structure. NEP89 quenched the two films, and PET-MAD relaxed them, and then, with every mass set to 25 u, melted the middle of the stack at 5000 K, held it at 3200 K for 4.5 ps, cooled it to 1400 K in 9 ps and then to 100 K, and relaxed it. r²SCAN in VASP at 420 eV (PAW, Γ point, dipole correction) then relaxed it for up to 12 steps, towards 0.12 eV/Å. Atoms tagged 0 stayed where the potentials put them, and those tagged 2 moved as one body. A threshold shift is the vacuum step of a blank, which is the same stack with a layer of HfO₂, less this stack's. The learned potential is poor for open 4f shells, so it melted Lu in place of Yb, and only the DFT relaxation tells the two apart. There Yb is trivalent, with its 4f electrons held in the core, so their levels are left out of the gap. Our DFT code has no PAW file of Eu, Gd or Yb with 4f in the core, so VASP calculated these cells. The undoped ones are our DFT code's.", "check_against_measurements": "This method missed its check: for six elements, differences between mean shifts were 0.32 V off, where 0.25 was allowed and predicting no change gives 0.44. That supports a large change's direction, and not its size. The other quantities are unchecked. Measured with Ti alone, in other stacks: about +0.25 V for 1 nm of its oxide (Maeng et al., Applied Physics Letters 96, 082905, 2010). No measured shift was compared for Yb.", "limits": "There is no silicon channel, gate metal or fixed charge, and the layer was put at the interface by hand. The potentials have no explicit long-range electrostatics. PET-MAD's energies favour large dipoles more than r²SCAN's do, so it probably exaggerates differences between layers. The slab's free faces can set its gap. The melt's height is fixed by an assumed volume for each oxide, which the added thickness mostly repeats.", "note": "This is one small glass. Its step scatters from glass to glass by 0.6 to 1.2 V, depending on the layer, so only the mean of many is a prediction. A state's shares are of its weight inside VASP's PAW spheres, and another division would give other shares.", "zero_of_the_shifts": "The blank only adds HfO₂ to HfO₂, which should shift nothing, yet its vacuum step lies 0.26 ± 0.05 V from that of the stack with no layer, for an unknown cause. So the zero of these shifts is unsure by about that much, and those from the blank were mostly more negative than the measured ones. This layer's mean shift is negative from the blank and positive from the stack with no layer, so the calculation doesn't show which way it moves a threshold.", "threshold_shift_of_all_cells_V": {"mean": -0.087, "standard_error": 0.07, "cells": 126, "mean_from_the_stack_with_no_layer": 0.182}, "r2SCAN": {"vacuum_step_hafnia_less_silica_eV": -2.133, "slab_gap_eV": 3.141, "highest_filled_state_shares": {"O": 0.93, "Si": 0.0, "Hf": 0.05, "Yb": 0.02, "Ti": 0.0}, "lowest_empty_state_shares": {"O": 0.08, "Si": 0.0, "Hf": 0.1, "Yb": 0.0, "Ti": 0.81}, "threshold_shift_V": 0.838, "largest_force_left_eV_per_angstrom": 0.102, "dopants": {"Ti": {"effective_coordination_number": 4.44, "oxygen_bond_angstrom": 1.884, "share_of_its_oxygens_on_Si": 0.3, "share_of_its_oxygens_on_Hf": 0.57}, "Yb": {"effective_coordination_number": 5.27, "oxygen_bond_angstrom": 2.194, "share_of_its_oxygens_on_Si": 0.45, "share_of_its_oxygens_on_Hf": 0.55}}, "Si_O_Si_bridges": 43, "oxygens_on_one_Si": 10, "O_O_bonds": 0}, "structure_from_the_learned_potentials": {"cell_angstrom": [10.5, 10.5, 29.0], "elements": "O O Si O O O O Si O O O Si O O O Si O Si Si O O O O O O O Si O Si Si O O O Si O O Si O Si O Si O O O O Si O O Si O Si O O O O Si O O Si O O Si Si O O Si Si O Si Si O O O O Hf O O O O O O O O O Hf Hf O Hf Hf O O Hf O Hf O O O Hf O Hf Hf O O O O O O Hf Hf O O O Hf Hf O O Hf O Hf O O Hf O O O Hf O O O O Hf Hf O Hf O O O Hf O O O O Hf Hf Yb O O Ti O Yb Ti O O O O O Ti Ti O Ti O O Ti O O O O", "tags": "10001001100001100100101100100110101011111001100111110011100001001111001122121112221222121112211211212121222122111212121122221221111222112111212111111111111111111111111", "positions_angstrom": [[6.477, 9.029, 10.062], [10.329, 9.98, 5.613], [3.38, 1.358, 6.316], [6.757, 5.049, 8.51], [0.642, 9.315, 10.191], [6.169, 8.656, 5.812], [4.841, 9.188, 7.995], [3.856, 9.383, 12.0], [4.75, 5.353, 12.985], [3.032, 5.545, 5.387], [8.821, 7.913, 5.688], [7.364, 7.682, 6.356], [7.902, 3.769, 6.541], [8.467, 7.364, 10.411], [3.444, 1.634, 10.492], [0.332, 0.782, 6.431], [10.494, 8.426, 7.721], [4.367, 2.01, 9.231], [10.331, 9.633, 8.81], [9.469, 2.91, 8.537], [9.393, 3.8, 11.149], [4.723, 3.605, 9.137], [5.039, 6.07, 10.357], [5.598, 0.933, 9.302], [10.488, 4.592, 6.832], [1.016, 7.548, 5.422], [10.347, 3.47, 9.848], [3.54, 8.05, 6.05], [9.413, 3.357, 6.976], [5.124, 6.555, 11.948], [0.384, 4.432, 13.395], [0.295, 0.471, 8.034], [1.034, 2.54, 10.427], [10.304, 8.426, 6.091], [4.237, 7.83, 12.296], [1.853, 0.997, 5.995], [0.824, 9.209, 11.827], [6.669, 6.781, 12.242], [4.788, 3.855, 12.342], [7.421, 0.722, 13.153], [2.368, 2.45, 11.381], [9.912, 2.078, 6.109], [6.963, 6.157, 6.052], [6.027, 3.895, 11.21], [0.695, 4.762, 9.287], [3.625, 4.202, 6.154], [1.872, 6.428, 7.553], [2.307, 9.623, 12.284], [7.814, 8.451, 9.394], [4.023, 9.568, 10.406], [5.722, 4.693, 9.777], [3.283, 3.787, 11.691], [3.558, 1.579, 7.923], [3.666, 2.724, 5.464], [5.075, 2.772, 13.507], [5.24, 9.837, 9.414], [4.754, 10.392, 12.897], [4.324, 0.111, 5.849], [2.386, 6.914, 6.069], [5.187, 4.408, 6.521], [7.48, 7.823, 7.955], [8.182, 7.173, 12.005], [4.714, 9.126, 6.393], [2.556, 3.998, 7.377], [10.328, 10.301, 12.533], [9.397, 4.351, 12.689], [8.364, 2.692, 15.164], [1.962, 1.846, 12.786], [6.7, 4.818, 6.898], [1.29, 4.928, 7.789], [8.454, 3.607, 13.777], [8.773, 9.736, 9.202], [6.326, 5.811, 23.548], [1.076, 8.565, 21.788], [2.505, 1.871, 17.391], [1.068, 5.837, 21.596], [7.916, 7.362, 16.204], [9.068, 9.534, 15.258], [9.157, 1.94, 19.276], [4.58, 8.567, 21.776], [4.579, 0.592, 21.591], [6.327, 0.561, 23.544], [8.528, 5.526, 18.37], [2.824, 5.812, 23.542], [9.829, 9.685, 22.085], [8.075, 1.848, 23.181], [2.811, 4.88, 19.767], [8.075, 7.096, 23.178], [1.053, 8.96, 19.184], [2.865, 9.518, 20.051], [10.255, 4.237, 19.97], [4.576, 1.849, 23.175], [4.575, 3.315, 21.785], [4.479, 8.597, 19.064], [6.508, 4.584, 19.901], [9.826, 8.249, 23.613], [6.222, 4.17, 17.392], [8.035, 0.224, 19.4], [6.324, 8.252, 23.6], [4.727, 4.857, 18.703], [4.576, 7.102, 23.169], [9.592, 1.59, 14.968], [6.324, 3.002, 23.609], [2.738, 1.822, 19.779], [1.072, 3.312, 21.785], [9.823, 5.808, 23.548], [8.082, 8.562, 21.788], [7.504, 6.615, 19.635], [9.821, 4.431, 22.078], [9.823, 3.0, 23.606], [8.1, 8.182, 18.597], [2.749, 3.166, 15.825], [7.822, 3.5, 18.403], [2.823, 4.433, 22.078], [9.81, 9.762, 20.022], [2.83, 8.251, 23.599], [9.675, 6.943, 17.229], [9.83, 0.559, 23.557], [10.224, 0.123, 16.527], [4.051, 5.556, 16.956], [2.824, 3.001, 23.605], [2.829, 9.684, 22.074], [8.082, 0.586, 21.6], [4.577, 5.836, 21.592], [6.612, 1.843, 19.141], [1.074, 1.848, 23.177], [2.831, 0.56, 23.542], [4.024, 0.11, 17.996], [1.026, 5.808, 17.413], [6.086, 9.881, 19.933], [4.657, 1.283, 19.528], [6.326, 4.433, 22.079], [8.073, 3.308, 21.785], [1.073, 7.098, 23.177], [8.322, 0.053, 17.434], [6.837, 2.169, 15.295], [8.073, 5.836, 21.596], [0.673, 2.163, 19.754], [4.465, 1.105, 15.572], [2.782, 7.79, 18.308], [1.072, 0.59, 21.596], [1.446, 0.892, 15.891], [6.333, 9.684, 22.074], [2.632, 6.792, 16.422], [4.927, 3.288, 15.831], [8.718, 3.359, 16.606], [5.519, 6.85, 19.233], [7.408, 8.977, 16.541], [2.241, 6.298, 14.518], [1.216, 2.56, 14.497], [0.632, 6.4, 13.788], [5.673, 8.824, 17.406], [1.186, 3.154, 18.148], [9.075, 5.953, 12.62], [0.242, 8.737, 17.272], [10.261, 6.741, 15.287], [4.593, 9.853, 16.182], [1.057, 5.378, 19.275], [0.909, 0.502, 18.377], [8.821, 10.108, 13.513], [4.264, 2.848, 18.089], [8.369, 8.532, 12.814], [5.818, 0.925, 13.981], [3.386, 8.61, 15.789], [0.187, 7.082, 19.358], [0.599, 7.718, 12.454], [6.253, 9.789, 15.203]]}, "structure_after_r2SCAN": {"cell_angstrom": [10.5, 10.5, 29.0], "elements": "O O Si O O O O Si O O O Si O O O Si O Si Si O O O O O O O Si O Si Si O O O Si O O Si O Si O Si O O O O Si O O Si O Si O O O O Si O O Si O O Si Si O O Si Si O Si Si O O O O Hf O O O O O O O O O Hf Hf O Hf Hf O O Hf O Hf O O O Hf O Hf Hf O O O O O O Hf Hf O O O Hf Hf O O Hf O Hf O O Hf O O O Hf O O O O Hf Hf O Hf O O O Hf O O O O Hf Hf Yb O O Ti O Yb Ti O O O O O Ti Ti O Ti O O Ti O O O O", "tags": "10001001100001100100101100100110101011111001100111110011100001001111001122121112221222121112211211212121222122111212121122221221111222112111212111111111111111111111111", "positions_angstrom": [[6.463, 9.045, 10.056], [10.329, 9.98, 5.613], [3.38, 1.358, 6.316], [6.757, 5.049, 8.51], [0.692, 9.359, 10.149], [6.169, 8.656, 5.812], [4.841, 9.188, 7.995], [3.837, 9.453, 11.944], [4.683, 5.43, 12.918], [3.032, 5.545, 5.387], [8.821, 7.913, 5.688], [7.364, 7.682, 6.356], [7.902, 3.769, 6.541], [8.454, 7.366, 10.356], [3.45, 1.658, 10.476], [0.332, 0.782, 6.431], [10.494, 8.426, 7.721], [4.378, 2.017, 9.216], [10.331, 9.633, 8.81], [9.469, 2.91, 8.537], [9.349, 3.872, 11.079], [4.723, 3.605, 9.137], [5.011, 6.125, 10.303], [5.61, 0.944, 9.292], [10.488, 4.592, 6.832], [1.016, 7.548, 5.422], [10.334, 3.492, 9.824], [3.54, 8.05, 6.05], [9.413, 3.357, 6.976], [5.104, 6.627, 11.892], [0.321, 4.498, 13.285], [0.295, 0.471, 8.034], [1.001, 2.546, 10.412], [10.304, 8.426, 6.091], [4.258, 7.92, 12.267], [1.853, 0.997, 5.995], [0.831, 9.312, 11.771], [6.654, 6.798, 12.205], [4.729, 3.95, 12.245], [7.413, 0.922, 12.954], [2.36, 2.491, 11.319], [9.912, 2.078, 6.109], [6.963, 6.157, 6.052], [6.015, 3.976, 11.181], [0.701, 4.777, 9.287], [3.625, 4.202, 6.154], [1.872, 6.428, 7.553], [2.3, 9.687, 12.284], [7.8, 8.476, 9.374], [3.978, 9.595, 10.348], [5.699, 4.736, 9.742], [3.234, 3.87, 11.577], [3.558, 1.579, 7.923], [3.666, 2.724, 5.464], [5.024, 2.873, 13.398], [5.23, 9.853, 9.399], [4.75, 10.504, 12.764], [4.324, 0.111, 5.849], [2.386, 6.914, 6.069], [5.187, 4.408, 6.521], [7.48, 7.823, 7.955], [8.145, 7.251, 11.944], [4.714, 9.126, 6.393], [2.556, 3.998, 7.377], [10.33, 10.428, 12.425], [9.331, 4.453, 12.593], [8.302, 2.844, 15.024], [2.004, 1.899, 12.735], [6.7, 4.818, 6.898], [1.29, 4.928, 7.789], [8.336, 3.765, 13.655], [8.775, 9.751, 9.208], [6.229, 6.06, 23.241], [0.979, 8.814, 21.48], [2.471, 2.022, 17.174], [0.971, 6.086, 21.289], [7.889, 7.515, 15.942], [9.03, 9.703, 15.066], [9.098, 2.149, 19.0], [4.483, 8.816, 21.469], [4.482, 0.841, 21.284], [6.229, 0.81, 23.236], [8.434, 5.764, 18.131], [2.727, 6.062, 23.235], [9.732, 9.934, 21.778], [7.977, 2.097, 22.873], [2.73, 5.078, 19.522], [7.978, 7.346, 22.871], [0.964, 9.171, 18.934], [2.77, 9.733, 19.771], [10.131, 4.452, 19.677], [4.479, 2.099, 22.867], [4.478, 3.565, 21.478], [4.365, 8.8, 18.789], [6.422, 4.833, 19.643], [9.729, 8.499, 23.305], [6.166, 4.398, 17.168], [7.951, 0.479, 19.126], [6.227, 8.501, 23.292], [4.661, 5.064, 18.436], [4.479, 7.351, 22.862], [9.55, 1.778, 14.825], [6.227, 3.251, 23.302], [2.669, 2.012, 19.488], [0.975, 3.562, 21.478], [9.726, 6.057, 23.241], [7.985, 8.811, 21.48], [7.394, 6.862, 19.348], [9.724, 4.681, 21.771], [9.726, 3.249, 23.298], [8.017, 8.394, 18.29], [2.738, 3.315, 15.637], [7.766, 3.744, 18.202], [2.725, 4.682, 21.771], [9.698, 9.98, 19.742], [2.732, 8.5, 23.292], [9.617, 7.148, 17.009], [9.732, 0.808, 23.25], [10.165, 0.307, 16.323], [3.958, 5.753, 16.726], [2.726, 3.25, 23.298], [2.732, 9.933, 21.767], [7.984, 0.835, 21.293], [4.48, 6.086, 21.285], [6.551, 2.096, 18.91], [0.977, 2.097, 22.87], [2.733, 0.809, 23.234], [3.961, 0.291, 17.749], [0.951, 5.992, 17.192], [5.992, 10.116, 19.646], [4.61, 1.488, 19.248], [6.229, 4.682, 21.772], [7.975, 3.558, 21.478], [0.976, 7.348, 22.869], [8.252, 0.256, 17.186], [6.793, 2.287, 15.18], [7.976, 6.085, 21.289], [0.608, 2.363, 19.474], [4.416, 1.262, 15.379], [2.682, 7.987, 18.055], [0.974, 0.839, 21.289], [1.405, 1.033, 15.71], [6.235, 9.934, 21.767], [2.542, 6.966, 16.162], [4.893, 3.46, 15.634], [8.659, 3.57, 16.433], [5.427, 7.07, 18.941], [7.362, 9.134, 16.329], [2.249, 6.339, 14.293], [1.185, 2.711, 14.354], [0.611, 6.478, 13.61], [5.593, 9.004, 17.165], [1.106, 3.302, 17.862], [9.079, 6.065, 12.558], [0.163, 8.932, 17.044], [10.319, 6.966, 15.114], [4.531, 10.003, 15.915], [0.975, 5.598, 19.029], [0.831, 0.68, 18.16], [8.772, 10.256, 13.328], [4.223, 3.04, 17.855], [8.304, 8.662, 12.66], [5.809, 1.073, 13.81], [3.309, 8.742, 15.532], [0.074, 7.304, 19.087], [0.555, 7.815, 12.336], [6.213, 9.947, 14.975]]}, "run_times": ["melt and quench of 2 cells with the learned potential PET-MAD, 64 runs (167 atoms): 2,597 to 5,814 s each on 4 vCPUs (AMD EPYC, Intel Xeon).", "r²SCAN relaxation in VASP, 128 runs (167 atoms): 1,083 to 16,173 s each on 16 vCPUs (AMD EPYC, Intel Xeon).", "HSE06 single point in VASP, 4 runs (167 atoms): 1,856 to 2,210 s each on 16 vCPUs (AMD EPYC, Intel Xeon)."]}